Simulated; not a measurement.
{"formula": "BaMg(CO3)2", "space_group": "R-3", "property": "point defect", "of": {"defect": "Mg on Ba's site"}, "method": {"name": "r²SCAN supercell at one k-point, searched from several starting structures in PBEsol, corrected for its size, and set against HSE06's band edges", "program": "VASP 6.6.1, with our DFT code for the band edges and the permittivity, and pydefect 0.10.1 for the correction", "known_error": "This sort of defect wasn't checked systematically, but donors' levels deeper than 0.1 eV were 0.4 eV from measured ones on average, and anion vacancies' 0.6 eV, and localised holes were up to 0.8 eV too deep; formation energies were 0.5 eV off for Schottky and Frenkel pairs, nearly all in halides, and a like calculation of neutral oxygen vacancies was 0.8 eV off."}, "notes": ["Charges from +2 to −4 were calculated, in a supercell of 60 atoms whose images lie 9.5 Å apart. There, at one mean-value k-point, away from Γ, VASP relaxed 25 defect structures with PBEsol, and then, with r²SCAN, the best at each charge that the defect held. A relaxation stops, often at its first step in the second functional, once it is predicted to gain under 4 meV more in the first or 8 meV in the second, and that gain is counted. One that runs out of steps may have up to 50 meV left. The size correction (after Kumagai and Oba) uses a static permittivity of 9.2 to 12.8 by axis.", "O₂ is taken as no richer than at 1000 K and 1 bar, and all else is at 0 K.", "An electron that might trap itself beside it wasn't sought. This Mg has its usual valence at a charge of 0, so at −4 the last electrons may be trapped on the host's atoms beside it. Only the nearest neighbours are listed, so longer bonds may be left out. HSE06 often makes so wide a gap too narrow, by a few tenths of an eV or, in the widest, by over 2 eV, so levels may lie further from one edge or both than is given, and one just inside the true gap may be missed. The edges' error also passes into the formation energies of charged states, and of those with a shallow or localised carrier.", "The remaining notes are on the crystal's structure and ground state.", "The gap in r²SCAN is typically 20 to 30% too narrow, by our tests."], "caution": "Some of these results are doubtful; see the notes after them.", "values": {"host_band_gap_eV": 6.25, "stable_charges": [1, 0], "further_charges_may_be_stable": true, "transition_levels": [{"charges": "+1/0", "above_valence_band_eV": 1.42, "below_conduction_band_eV": 4.84, "kind": "hole localised at the defect"}], "formation_energy_with_fermi_level_at_valence_band_top_eV": {"+1": 0.63, "0": 2.05}, "formation_energy_with_fermi_level_in_mid_gap_eV": 2.05, "growth_for_these_energies": {"favours_the_defect": "most", "chemical_potentials_from_elements_at_0_K_eV": {"Mg": -3.39, "Ba": -4.59}, "in_equilibrium_with": ["solid BaCO₃ from the Materials Project", "solid MgCO₃ from the Materials Project"]}, "unpaired_electrons": {"+1": 1, "0": 0}, "capture_of_a_carrier": {"charge_before": 1, "captures": "electron", "zero_phonon_line_eV": 4.84, "relaxation_energy_eV": 1.44, "mean_phonon_energy_meV": 91, "huang_rhys_factor": null, "classical_barrier_to_nonradiative_capture_eV": 2.02, "emission_peak_if_radiative_eV": 3.4, "emission_width_at_300_K_eV": 0.88}}, "structure": {"cell": {"a": 5.031, "c": 16.669}, "sites": [["Ba", "3a", 0, 0, 0], ["Mg", "3b", 0, 0, 0.5], ["C", "6c", 0, 0, 0.2395], ["O", "18f", 0.0408, 0.4908, 0.9083]], "relaxed_in": "r²SCAN", "starting_structure": "a calculated one from the Alexandria database"}, "ground_state": {"method": "r²SCAN", "program": "our DFT code", "energy_above_hull_meV_per_atom": 2, "magnetic_order": "none"}, "notes_on_the_results": {"notes": ["Aligned by the mean electrostatic potential, HSE06's valence-band top lies 0.90 eV below r²SCAN's, and its conduction-band bottom 0.45 eV above r²SCAN's, whose gap is 4.90 eV with the supercell's settings. Unless it is said below, a deep level stays put while those edges move, so its depth changes by that edge's shift.", "At the level (+1/0) the hole is localised on and around one O (one with 1 C and 2 Mg neighbours). Its energy is taken from the orbital that it empties, in the distorted cell with that orbital filled, since r²SCAN would spread it out, and moves with the valence-band top from r²SCAN to HSE06.", "At a charge of 0, it has 8 O at 2.10 to 3.17 Å and 4 C at 2.89 to 3.25 Å, where Ba had 12 O at 2.82 to 3.08 Å and 6 C at 3.30 Å (of which 2 C are now 3.64 to 3.72 Å away and 4 O are now 3.12 to 3.69 Å away), and lies 0.5 Å off the site. At a charge of −1, with one unpaired electron and 57% of the atoms' spin on one C, it has 5 O at 2.00 to 2.75 Å and 3 C at 2.45 to 3.01 Å, where Ba had 12 O at 2.82 to 3.08 Å and 6 C at 3.30 Å (of which 3 C are now 3.82 to 4.51 Å away and 7 O are now 3.27 to 4.31 Å away), and lies 1.3 Å off the site. At a charge of −4, it has 4 O at 1.94 to 2.06 Å and 3 C at 2.49 to 3.01 Å, where Ba had 12 O at 2.82 to 3.08 Å and 6 C at 3.30 Å (of which 3 C are now 4.26 to 4.84 Å away and 8 O are now 3.28 to 4.57 Å away), and lies 1.6 Å off the site. At a charge of +1 the defect has the localised hole. 54% of its orbital is on one O, with 41% in all on two more O nearby. The first O's bond to C, of 1.31 Å, shortens by 0.02 Å, and its 2 bonds to Mg, of 2.23 to 2.29 Å, change by between −0.20 and +0.86 Å. The O moves 0.66 Å relative to those neighbours.", "At a charge of −2 it or the atoms near it can rearrange, but the best such structure that was found misses being stable by 0.09 eV where it comes nearest: it has 4 O at 1.87 to 2.10 Å and 3 C at 2.66 to 2.99 Å, where Ba had 12 O at 2.82 to 3.08 Å and 6 C at 3.30 Å (of which 3 C are now 4.42 to 4.85 Å away and 8 O are now 3.32 to 4.70 Å away), and lies 1.7 Å off the site, and one O atom has moved 0.8 Å off its site.", "These energies put the crystal 2 meV per atom above its competing phases of other formulas, which is within the functional's error, so it is taken as level with them, which narrows the chemical potentials' range or fixes them.", "At a charge of +1 the defect can capture an electron from the conduction-band bottom, which frees 4.84 eV. The atoms then move, by 9.7 amu^½ Å in mass-weighted distance, and give 1.44 eV to phonons, so the emission peaks at 3.40 eV. Of that relaxation, 0.59 eV is the correction for the cell's size, mostly for the ions' polarisation beyond it. The motion and its forces are only those within the cell. By the forces that set off that motion, the phonons' mean energy is 91 meV, and so the Huang–Rhys factor is 16. That makes the band 0.85 eV wide at half its height in the cold, and 0.88 eV at 300 K. The two states' parabolas cross 2.0 eV up, which is the classical barrier to capture without light. Any error in HSE06's gap passes into these energies. Stiff modes rule the phonons' mean energy, and far softer ones the atoms' motion, so that Huang–Rhys factor can't be trusted. The electron is taken from its band's edge, though by this method it first traps itself in this crystal, by 1.62 eV, which would lower the zero-phonon line by as much. In our tests in GaN, this method's emission peaks were 0.15 to 0.9 eV too low.", "At a charge of −4 at least one starting structure didn't settle, or rearranged the whole cell, and is left out.", "At a charge of −1, but for the move of the conduction-band bottom to HSE06's, electrons are bound hardly more deeply than in the perfect crystal, if at all, and may lie on the host. So that charge isn't counted. By this method a hole also traps itself in the perfect crystal, by 0.81 eV, so no more than the rest of its depth binds it to the defect. Whether a charge more negative than 0 is stable isn't known, since that turns on an energy that this method can't give.", "These numbers aren't settled, and are only for information. With the Fermi level at the valence-band top, the formation energy came out at 7.19 eV at a charge of −1, 12.43 eV at −2, 17.69 eV at −3 and 22.64 eV at −4. Counted from the valence-band top, the runs put the level (0/−1) at 5.14 eV and the level (−1/−4) at 5.15 eV.", "Another form of this crystal is 1 meV per atom lower, so this one may be unstable to a distortion that this supercell can't hold."]}, "run_times": {"this_property": ["Our DFT code, r²SCAN single point, 2 runs (10 atoms): 4 s (81 k-points) and 7 s (320 k-points) on 4 vCPUs (Intel Xeon).", "Our DFT code, HSE06 single point (10 atoms, 50 k-points): 8 s on 16 vCPUs (AMD EPYC).", "Our DFT code, r²SCAN single point with band energies (10 atoms, 196 k-points, bands at 4 k-points): 7 s on 4 vCPUs (Intel Xeon).", "Our DFT code, r²SCAN DFPT Γ-point phonons, permittivity and Born charges with their ground state (10 atoms, 81 k-points, further k-points of its own for the field's response): 10 s on 16 vCPUs (AMD EPYC).", "pydefect, finite-size charge corrections, 34 runs: 2 to 5 s each on 4 vCPUs, summing to 90 s.", "Its runs, timed or not, include those on the perfect crystal, and any on an element, but not those behind its hull of competing phases."]}}